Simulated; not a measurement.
{"material": "amorphous SiO₂/largely crystalline HfO₂ with an oxide layer of 75% Y and 25% Ge", "family": "dipole layers between amorphous silica and largely crystalline hafnia", "design": {"dopant": "Y", "codopant": "Ge", "share": 25}, "added_cations_1e14_per_cm2": {"Ge": 1.81, "Y": 5.44}, "method": "Learned potentials made this structure. NEP89 quenched the two films, and PET-MAD relaxed them, and then, with every mass set to 25 u, melted the middle of the stack at 5000 K, held it at 3200 K for 4.5 ps, cooled it to 1400 K in 9 ps and then to 100 K, and relaxed it. r²SCAN at 500 eV (PAW, Γ point, dipole correction) then relaxed it for up to 12 steps, towards 0.12 eV/Å. Atoms tagged 0 stayed where the potentials put them, and those tagged 2 moved as one body. The undoped stacks' and crystalline oxides' values were calculated beforehand in the DFT code, with the same PAW files. A threshold shift is the vacuum step of a blank, which is the same stack with a layer of HfO₂, less this stack's.", "check_against_measurements": "This method missed its check: for six elements, differences between mean shifts were 0.32 V off, where 0.25 was allowed and predicting no change gives 0.44. That supports a large change's direction, and not its size. The other quantities are unchecked. No measured shift was compared for Ge. Measured with Y alone, in other stacks: −0.14 V for 0.1 nm of its oxide, and −0.22 V for 0.7 nm (Zheng et al., IEEE Transactions on Electron Devices, 2022).", "limits": "There is no silicon channel, gate metal or fixed charge, and the layer was put at the interface by hand. The potentials have no explicit long-range electrostatics. PET-MAD's energies favour large dipoles more than r²SCAN's do, so it probably exaggerates differences between layers. The slab's free faces can set its gap. The melt's height is fixed by an assumed volume for each oxide, which the added thickness mostly repeats.", "note": "This is one small glass. Its step scatters from glass to glass by 0.6 to 1.2 V, depending on the layer, so only the mean of many is a prediction. A state's shares are as the DFT code divides it among the atoms, and another division would give other shares.", "zero_of_the_shifts": "The blank only adds HfO₂ to HfO₂, which should shift nothing, yet its vacuum step lies 0.26 ± 0.05 V from that of the stack with no layer, for an unknown cause. So the zero of these shifts is unsure by about that much, and those from the blank were mostly more negative than the measured ones.", "threshold_shift_of_all_cells_V": {"mean": -0.322, "standard_error": 0.075, "cells": 128, "mean_from_the_stack_with_no_layer": -0.057}, "r2SCAN": {"vacuum_step_hafnia_less_silica_eV": -1.893, "slab_gap_eV": 4.241, "highest_filled_state_shares": {"Si": 0.01, "O": 0.95, "Hf": 0.02, "Ge": 0.0, "Y": 0.02}, "lowest_empty_state_shares": {"Si": 0.0, "O": 0.41, "Hf": 0.57, "Ge": 0.0, "Y": 0.02}, "threshold_shift_V": 0.413, "largest_force_left_eV_per_angstrom": 0.091, "dopants": {"Ge": {"effective_coordination_number": 3.9, "oxygen_bond_angstrom": 1.752, "share_of_its_oxygens_on_Si": 0.62, "share_of_its_oxygens_on_Hf": 0.25}, "Y": {"effective_coordination_number": 4.64, "oxygen_bond_angstrom": 2.217, "share_of_its_oxygens_on_Si": 0.44, "share_of_its_oxygens_on_Hf": 0.67}}, "Si_O_Si_bridges": 38, "oxygens_on_one_Si": 20, "O_O_bonds": 0}, "structure_from_the_learned_potentials": {"cell_angstrom": [10.5, 10.5, 29.0], "elements": "Si O Si O O O O O O Si O O Si O O O Si O O O Si O O O Si O O O O O Si O Si Si Si Si Si Si O O O O O Si Si O O O Si O O Si O Si Si O O Si O Si O O O O Si O O O O O Si O O Hf O O O O O O O O Hf Hf O Hf O O Hf O O O O O O O O O Hf Hf Hf Hf Hf Hf Hf O Hf O O O O O Hf Hf Hf Hf O O O Hf O O O Hf O O O Hf O O O O O Hf Hf O O O O Hf O Hf O O Ge O O Ge Y Y O O O Y Y Y O O O O Y O O O O", "tags": "001010011000010001111111000001010000111000110110110101100110010001101110211221221112112121212112221212111221111211212211222211222212122112121221111111111111111111111", "positions_angstrom": [[4.132, 8.754, 5.781], [2.688, 8.373, 5.08], [4.865, 8.933, 15.358], [7.721, 10.191, 6.143], [1.964, 7.006, 12.362], [3.812, 10.216, 6.389], [1.936, 1.716, 5.9], [4.062, 3.181, 9.986], [3.998, 0.602, 10.501], [5.612, 3.394, 6.493], [0.353, 2.418, 7.99], [10.269, 0.332, 6.496], [8.254, 7.881, 8.317], [9.198, 2.819, 10.173], [8.756, 3.938, 7.752], [3.432, 5.638, 8.2], [9.342, 2.672, 8.583], [1.928, 4.386, 11.979], [6.319, 9.282, 16.037], [6.266, 1.986, 10.395], [6.272, 4.063, 14.488], [6.36, 4.673, 10.404], [8.161, 1.922, 12.576], [1.485, 6.089, 9.858], [0.407, 1.832, 6.451], [3.043, 1.366, 8.169], [9.001, 9.326, 8.3], [4.945, 4.82, 6.07], [0.233, 7.231, 5.401], [4.49, 7.512, 15.942], [9.237, 6.753, 5.839], [3.329, 7.913, 9.726], [8.638, 3.799, 6.125], [2.546, 6.866, 8.824], [3.883, 5.871, 6.645], [1.753, 7.31, 5.927], [1.296, 5.806, 11.422], [5.479, 0.83, 11.249], [4.707, 9.104, 13.735], [9.83, 2.774, 5.624], [2.514, 5.866, 5.749], [5.71, 3.415, 8.097], [0.109, 2.444, 12.267], [1.602, 2.759, 11.778], [7.04, 8.724, 5.923], [5.107, 1.146, 12.79], [1.317, 0.836, 17.331], [8.46, 1.379, 8.105], [5.664, 3.376, 9.719], [9.431, 0.268, 11.036], [4.424, 7.41, 6.669], [9.276, 6.484, 12.786], [5.634, 8.903, 5.119], [6.439, 5.581, 11.783], [9.343, 1.801, 11.456], [9.16, 6.843, 7.462], [8.917, 5.226, 5.412], [3.228, 1.809, 9.691], [8.025, 7.56, 9.836], [3.354, 1.25, 6.601], [6.888, 8.104, 7.445], [10.232, 5.637, 11.806], [7.098, 3.296, 5.828], [4.581, 2.198, 6.089], [8.854, 0.055, 7.255], [1.774, 2.145, 10.305], [6.135, 9.842, 11.172], [1.863, 7.658, 7.546], [5.232, 6.6, 11.836], [6.525, 4.458, 12.95], [7.874, 9.701, 16.021], [8.114, 7.74, 5.177], [9.118, 1.53, 23.866], [10.271, 2.132, 17.142], [7.834, 4.953, 20.197], [6.309, 1.527, 23.916], [9.118, 5.032, 23.864], [7.854, 8.365, 20.251], [1.379, 3.278, 22.105], [3.874, 8.528, 23.867], [5.179, 8.031, 19.756], [0.854, 3.556, 16.192], [1.465, 4.877, 17.596], [10.413, 10.277, 23.493], [3.029, 3.266, 17.928], [8.641, 10.118, 19.497], [3.869, 1.535, 23.862], [8.035, 10.403, 14.544], [7.746, 1.529, 22.393], [6.535, 10.24, 19.011], [3.91, 6.778, 21.908], [2.146, 6.835, 18.218], [9.124, 8.53, 23.867], [4.699, 4.141, 14.85], [10.266, 6.101, 17.069], [3.866, 5.032, 23.868], [6.308, 5.028, 23.918], [3.904, 3.285, 21.907], [9.051, 3.229, 19.779], [5.163, 6.779, 23.493], [6.812, 6.671, 19.582], [2.497, 5.03, 22.391], [8.512, 6.344, 16.162], [3.442, 6.833, 19.748], [3.701, 3.217, 19.811], [6.629, 3.279, 22.104], [10.416, 6.779, 23.489], [2.624, 2.154, 12.825], [0.168, 3.704, 18.711], [7.832, 1.578, 20.251], [5.321, 1.799, 16.906], [9.155, 3.278, 21.91], [3.493, 0.486, 13.756], [3.4, 1.306, 17.009], [7.746, 5.029, 22.393], [4.757, 9.989, 19.926], [9.158, 10.277, 21.909], [1.059, 5.029, 23.914], [4.98, 5.582, 19.007], [6.671, 1.623, 18.244], [1.058, 1.528, 23.92], [6.315, 8.53, 23.919], [6.632, 10.278, 22.101], [5.158, 3.279, 23.491], [9.272, 6.036, 14.306], [8.281, 0.206, 17.289], [6.634, 6.78, 22.107], [5.166, 10.277, 23.491], [1.382, 10.279, 22.105], [3.908, 10.276, 21.91], [10.269, 9.143, 18.787], [9.158, 6.78, 21.907], [10.052, 1.266, 19.298], [2.501, 8.53, 22.393], [2.495, 1.529, 22.394], [2.544, 1.694, 20.319], [3.81, 10.151, 15.719], [1.385, 6.781, 22.099], [2.691, 8.684, 20.313], [10.409, 3.278, 23.493], [6.941, 2.644, 14.866], [7.75, 8.529, 22.394], [1.065, 8.527, 23.916], [2.645, 4.996, 20.246], [8.241, 1.648, 14.294], [2.721, 5.332, 16.107], [9.617, 1.909, 15.282], [1.144, 8.36, 13.259], [0.672, 8.108, 17.03], [8.191, 9.071, 11.283], [8.248, 2.896, 17.931], [7.783, 6.552, 12.148], [9.9, 8.068, 12.657], [1.409, 0.008, 19.441], [2.493, 3.834, 14.574], [4.857, 5.613, 16.636], [7.234, 6.627, 17.714], [2.93, 1.844, 15.176], [8.828, 8.36, 16.12], [6.888, 5.192, 15.528], [4.194, 8.389, 11.569], [5.205, 1.933, 19.628], [3.532, 10.344, 18.472], [2.204, 9.67, 12.735], [1.114, 8.314, 14.953]]}, "structure_after_r2SCAN": {"cell_angstrom": [10.5, 10.5, 29.0], "elements": "Si O Si O O O O O O Si O O Si O O O Si O O O Si O O O Si O O O O O Si O Si Si Si Si Si Si O O O O O Si Si O O O Si O O Si O Si Si O O Si O Si O O O O Si O O O O O Si O O Hf O O O O O O O O Hf Hf O Hf O O Hf O O O O O O O O O Hf Hf Hf Hf Hf Hf Hf O Hf O O O O O Hf Hf Hf Hf O O O Hf O O O Hf O O O Hf O O O O O Hf Hf O O O O Hf O Hf O O Ge O O Ge Y Y O O O Y Y Y O O O O Y O O O O", "tags": "001010011000010001111111000001010000111000110110110101100110010001101110211221221112112121212112221212111221111211212211222211222212122112121221111111111111111111111", "positions_angstrom": [[4.132, 8.754, 5.781], [2.688, 8.373, 5.08], [4.608, 8.889, 15.274], [7.721, 10.191, 6.143], [1.838, 7.098, 12.323], [3.812, 10.216, 6.389], [1.936, 1.716, 5.9], [4.011, 3.205, 9.964], [3.922, 0.627, 10.52], [5.612, 3.394, 6.493], [0.353, 2.418, 7.99], [10.269, 0.332, 6.496], [8.254, 7.881, 8.317], [9.189, 2.842, 10.172], [8.756, 3.938, 7.752], [3.432, 5.638, 8.2], [9.342, 2.672, 8.583], [1.838, 4.461, 11.952], [6.065, 9.242, 15.924], [6.198, 2.0, 10.404], [6.023, 3.975, 14.415], [6.295, 4.694, 10.368], [8.098, 1.931, 12.528], [1.445, 6.127, 9.835], [0.407, 1.832, 6.451], [3.043, 1.366, 8.169], [9.001, 9.326, 8.3], [4.945, 4.82, 6.07], [0.233, 7.231, 5.401], [4.222, 7.468, 15.845], [9.237, 6.753, 5.839], [3.335, 7.923, 9.696], [8.638, 3.799, 6.125], [2.546, 6.866, 8.824], [3.883, 5.871, 6.645], [1.753, 7.31, 5.927], [1.206, 5.877, 11.397], [5.408, 0.846, 11.258], [4.466, 9.088, 13.661], [9.83, 2.774, 5.624], [2.514, 5.866, 5.749], [5.71, 3.415, 8.097], [0.085, 2.501, 12.291], [1.564, 2.834, 11.747], [7.04, 8.724, 5.923], [5.024, 1.12, 12.799], [0.954, 0.74, 17.28], [8.46, 1.379, 8.105], [5.613, 3.382, 9.708], [9.469, 0.315, 11.039], [4.424, 7.41, 6.669], [9.142, 6.503, 12.753], [5.634, 8.903, 5.119], [6.323, 5.554, 11.769], [9.336, 1.841, 11.464], [9.16, 6.843, 7.462], [8.917, 5.226, 5.412], [3.175, 1.834, 9.686], [8.025, 7.58, 9.841], [3.354, 1.25, 6.601], [6.888, 8.104, 7.445], [10.14, 5.701, 11.774], [7.098, 3.296, 5.828], [4.581, 2.198, 6.089], [8.854, 0.055, 7.255], [1.717, 2.189, 10.287], [6.095, 9.869, 11.153], [1.863, 7.658, 7.546], [5.107, 6.563, 11.843], [6.352, 4.391, 12.9], [7.619, 9.64, 15.926], [8.114, 7.74, 5.177], [8.715, 1.428, 23.792], [9.952, 2.088, 17.12], [7.43, 4.866, 20.135], [5.906, 1.426, 23.842], [8.716, 4.931, 23.79], [7.484, 8.28, 20.185], [0.976, 3.177, 22.03], [3.472, 8.427, 23.793], [4.818, 7.966, 19.723], [0.55, 3.523, 16.196], [1.17, 4.794, 17.633], [10.01, 10.175, 23.419], [2.615, 3.083, 17.931], [8.27, 10.018, 19.427], [3.466, 1.433, 23.788], [7.843, 10.34, 14.456], [7.344, 1.428, 22.319], [6.174, 10.119, 18.886], [3.507, 6.676, 21.833], [1.787, 6.785, 18.176], [8.722, 8.429, 23.793], [4.456, 4.108, 14.773], [9.965, 6.014, 17.033], [3.463, 4.931, 23.794], [5.905, 4.926, 23.843], [3.501, 3.184, 21.833], [8.666, 3.142, 19.714], [4.76, 6.677, 23.419], [6.454, 6.595, 19.491], [2.095, 4.929, 22.317], [8.251, 6.264, 16.095], [3.098, 6.76, 19.683], [3.352, 3.077, 19.753], [6.226, 3.178, 22.03], [10.013, 6.678, 23.414], [2.629, 2.256, 12.767], [-0.205, 3.639, 18.693], [7.436, 1.489, 20.166], [4.922, 1.861, 16.912], [8.752, 3.176, 21.836], [3.315, 0.52, 13.694], [3.021, 1.201, 16.947], [7.343, 4.928, 22.319], [4.404, 9.944, 19.849], [8.755, 10.176, 21.835], [0.657, 4.928, 23.84], [4.647, 5.528, 18.916], [6.322, 1.513, 18.156], [0.656, 1.426, 23.846], [5.912, 8.429, 23.844], [6.23, 10.177, 22.027], [4.756, 3.178, 23.417], [9.108, 6.033, 14.271], [7.955, 0.146, 17.207], [6.231, 6.679, 22.032], [4.763, 10.176, 23.417], [0.98, 10.178, 22.031], [3.506, 10.174, 21.836], [9.888, 9.061, 18.72], [8.756, 6.679, 21.833], [9.688, 1.188, 19.264], [2.099, 8.429, 22.319], [2.092, 1.428, 22.32], [2.166, 1.58, 20.263], [3.597, 10.136, 15.652], [0.982, 6.679, 22.025], [2.284, 8.578, 20.252], [10.006, 3.176, 23.419], [6.63, 2.517, 14.772], [7.348, 8.428, 22.32], [0.663, 8.426, 23.842], [2.296, 4.889, 20.135], [7.995, 1.593, 14.228], [2.526, 5.19, 16.211], [9.318, 1.896, 15.264], [0.988, 8.402, 13.248], [0.36, 8.036, 16.975], [8.182, 9.16, 11.212], [7.881, 2.814, 17.87], [7.652, 6.509, 12.128], [9.741, 8.097, 12.653], [1.035, -0.103, 19.391], [2.234, 3.817, 14.59], [4.661, 5.578, 16.568], [6.914, 6.565, 17.627], [2.546, 1.774, 15.125], [8.551, 8.289, 16.047], [6.68, 5.074, 15.464], [4.208, 8.401, 11.51], [4.819, 1.724, 19.601], [3.158, 10.221, 18.395], [1.938, 9.794, 12.768], [0.941, 8.228, 14.935]]}, "run_times": ["melt and quench of 2 cells with the learned potential PET-MAD, 64 runs (165 atoms): 2,286 to 6,324 s each on 4 vCPUs (AMD EPYC, Intel Xeon).", "r²SCAN relaxation, 128 runs (165 atoms): 93 to 1,275 s each on 16 vCPUs (AMD EPYC, Intel Xeon).", "HSE06 single point, 4 runs (165 atoms): 415 to 929 s each on 16 vCPUs (AMD EPYC, Intel Xeon)."]}